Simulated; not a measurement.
{"formula": "Zr3Al", "space_group": "Pm-3m", "property": "the elastic constants, and the bulk, shear and Young's moduli", "method": {"name": "small strains, starting from the crystal as relaxed in rVV10", "program": "VASP 6.6.1", "run_in": "rVV10", "as_run": ["VASP strained the relaxed crystal, in rVV10."], "in_general": "The cell is strained slightly along each independent direction, its atoms are relaxed, and the elastic constants are read from the stresses, in the ground state's own method and magnetic order. The moduli are Hill's means for a dense polycrystal at 0 K. They say how a perfect crystal gives at first, and nothing of when it yields or breaks. Our DFT code, VASP or ABINIT gives the forces and stresses, and our own scripts fit the constants to them. Outside our DFT code they also relax the atoms, and they correct VASP's stress for its cutoff."}, "notes": ["VASP strained the relaxed crystal, in rVV10."], "values": {"bulk_modulus_in_GPa": 101, "shear_modulus_in_GPa": 56, "Young's_modulus_in_GPa": 141}, "structure": {"cell": {"a": 4.398}, "sites": [["Zr", "3c", 0, 0.5, 0.5], ["Al", "1a", 0, 0, 0]], "relaxed_in": "rVV10", "starting_structure": "a calculated one from the Materials Project"}, "notes_on_the_results": {"notes": ["Elastic constants in GPa (atoms relaxed under strains of about 2%): C₁₁ = 148, C₁₂ = 77.7, C₄₄ = 76.0.", "A polycrystal, by Hill's mean: bulk modulus 101 GPa, shear modulus 55.8 GPa, Young's modulus 141 GPa, Poisson's ratio 0.27."]}, "run_times": {"this_calculation": ["The learned potential PET-OMat, finite-difference Hessian to precondition DFT's relaxation, 2 runs (4 atoms): 1 s each on 4 vCPUs (AMD EPYC).", "VASP, rVV10 relaxation in a fixed cell for the elastic constants, 2 runs (4 atoms, 17×17×17 k-mesh, 1 step): 2.7 to 3.8 min each on 16 vCPUs (AMD EPYC).", "Together these used 1.7 vCPU-hours."]}}